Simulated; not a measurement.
{"material": "amorphous Zr₇₂Hf₂₈ oxynitride with 16% N", "family": "amorphous high-κ oxides", "design": {"base": "Zr", "second": "Hf", "second_percent": 28, "third": null, "third_percent": 0, "fourth": null, "fourth_percent": 0, "nitrogen": 16}, "nominal_atomic_percent": {"Hf": 9.82, "N": 10.39, "O": 54.55, "Zr": 25.25}, "method": "One cell of this glass, which learned potentials quenched from the melt and DFT then relaxed. One cell's values scatter about the glass's. Springs kept the hot anions from pairing. So fast a quench leaves more disorder than a real glass has, and the composition may really crystallise or unmix. VASP then calculated the cells in r²SCAN+rVV10 at one k-point, without spin. A cell counts as relaxed if no force is over 0.15 eV/Å. A learned potential proposes how the ions follow a strain or a field, and directions in which it slides are pinned. That can leave one cell's modulus a fifth too high. The moduli are Voigt's averages, an upper bound. Neighbours are counted within 1.32 times the cation's usual distance to its three nearest anions, and their means are over the cations. The mean bond length averages each kind of bond's median. The formation energy is from the elements' crystals and molecules, whose runs had their own cutoff and k-meshes, with no correction. The electrons' responses are plain r²SCAN's. The spectrum is of independent electrons on a finer mesh, with the empty bands raised by HSE06's shift. Tauc's line is fitted where α is 30,000 to 200,000 per cm, and no gap is given where it ends well below the cells' lowest transitions. The index is at 633 nm, from ε∞ in a finite field, with that spectrum's dispersion.", "check_against_measurements": {"summary": "Against measurements on dense films and bulk glasses of oxides and oxynitrides, this method's mean error, and its root-mean-square error in a change, were: density 1% low and 5% (45 cases); Young's modulus 18% low and 21% (29 cases); index 1% high and 3% (34 cases); dielectric constant κ 3% low and 37% (76 cases); Tauc gap 13% low and 23% (31 cases, and 1 with no value). Over amorphous materials of all sorts, they were 1% high and 2% for 50 bond lengths, and 1% high and 13% for 53 coordination numbers. No formation energy or thermal conductivity was compared.", "properties": {"density": {"bar": "met", "least_change_taken_as_resolved": "12%"}, "Young's modulus": {"bar": "missed, with an error in a change of 21% (23% among films), against a bar of 11% and 64% for predicting no change", "least_change_taken_as_resolved": "26%"}, "refractive index": {"bar": "missed, with an error in a change of 4.1% among films, against a bar of 3.5% and 19% for predicting no change", "least_change_taken_as_resolved": "7%"}, "dielectric constant κ": {"bar": "missed, with an error in a change of 37% (45% among films), against a bar of 15% and 90% for predicting no change", "least_change_taken_as_resolved": "57%"}, "Tauc gap": {"bar": "missed, with an error in a change of 23%, against a bar of 9% and 39% for predicting no change", "least_change_taken_as_resolved": "26%"}, "mean bond length": {"bar": "missed, with an error in a change of 2.7% among films, against a bar of 2% and 22% for predicting no change", "least_change_taken_as_resolved": "4%"}, "mean coordination number": {"bar": "missed, with an error in a change of 13% (15% among films), against a bar of 10% and 69% for predicting no change", "least_change_taken_as_resolved": "17%"}}}, "known_limit": "In the comparison with measurements, five of nine films with much La or Zr had a calculated κ of 1.6 to 1.8 times the measured one, though two of LaLuO₃ had a third too little. So a rise in κ that comes from adding either may not be real.", "atoms_in_the_cell": {"Hf": 10, "N": 10, "O": 53, "Zr": 24}, "density_g_per_cm3": 6.634, "youngs_modulus_gpa": 143.602, "mean_coordination": 6.088, "mean_bond_length_angstrom": 2.128, "formation_energy_ev_per_atom": -3.331, "bulk_modulus_gpa": 135.748, "shear_modulus_gpa": 54.243, "failures": [], "structure_from_the_learned_potential": {"cubic_cell_side_angstrom": 10.761, "positions_angstrom": {"Hf": [[4.046, 8.991, 1.142], [6.989, 5.013, 7.556], [0.676, 9.752, 1.765], [10.252, 2.427, 8.276], [9.823, 7.556, 3.39], [0.718, 7.691, 6.617], [6.476, 1.541, 2.228], [2.026, 6.48, 3.634], [8.311, 7.844, 6.341], [6.012, 10.22, 4.917]], "N": [[9.979, 8.622, 5.29], [9.235, 3.821, 4.225], [1.213, 1.689, 9.078], [7.133, 9.555, 6.563], [0.933, 5.811, 5.326], [4.014, 2.158, 9.377], [6.943, 6.873, 8.708], [6.348, 2.126, 0.263], [1.151, 9.788, 7.122], [3.741, 0.154, 7.415]], "O": [[5.811, 7.719, 1.033], [0.963, 7.363, 8.653], [8.602, 3.69, 7.052], [3.766, 4.765, 10.49], [6.065, 5.099, 0.765], [2.684, 10.048, 2.109], [5.758, 5.536, 3.357], [6.41, 8.395, 3.802], [8.598, 4.504, 1.311], [6.442, 6.748, 6.233], [9.889, 3.705, 9.695], [4.748, 8.744, 5.849], [8.154, 6.97, 2.202], [1.511, 2.777, 3.894], [8.24, 8.599, 0.035], [3.874, 7.55, 8.306], [7.389, 4.359, 9.528], [4.618, 2.267, 3.016], [9.221, 1.051, 6.909], [8.549, 1.8, 1.8], [9.535, 6.425, 10.357], [5.651, 10.381, 1.223], [2.819, 1.933, 1.185], [1.484, 0.132, 4.679], [0.611, 0.808, 2.331], [3.835, 7.532, 2.966], [1.003, 8.155, 2.969], [6.26, 1.422, 5.616], [3.203, 7.315, 0.348], [1.373, 4.992, 10.305], [0.308, 3.167, 1.197], [2.876, 5.11, 2.44], [3.755, 2.89, 5.737], [8.956, 1.216, 9.485], [3.566, 10.043, 10.24], [0.562, 9.489, 10.543], [8.636, 6.365, 4.68], [6.267, 9.731, 9.184], [9.456, 9.248, 2.362], [9.469, 1.175, 4.424], [4.113, 0.042, 4.344], [6.405, 1.38, 8.335], [2.615, 4.944, 7.783], [6.584, 4.119, 5.645], [2.331, 7.917, 5.383], [9.227, 9.028, 8.024], [7.122, 10.701, 3.275], [5.331, 4.055, 7.948], [3.708, 5.439, 4.944], [9.601, 6.495, 7.154], [0.416, 3.413, 6.656], [0.096, 5.921, 2.582], [6.906, 3.122, 3.416]], "Zr": [[9.975, 8.258, 9.682], [5.058, 3.751, 4.355], [7.852, 10.682, 8.179], [10.585, 5.038, 0.735], [2.167, 10.697, 8.773], [5.234, 0.582, 10.036], [2.908, 9.874, 5.777], [9.923, 4.918, 5.825], [7.453, 6.421, 10.653], [8.415, 2.725, 0.031], [7.324, 8.972, 1.917], [10.423, 2.46, 3.018], [8.073, 2.425, 5.399], [10.508, 10.601, 5.646], [7.836, 5.021, 3.147], [5.038, 7.094, 4.657], [2.633, 6.305, 9.274], [4.726, 1.953, 7.312], [5.423, 3.723, 9.987], [2.691, 1.275, 3.111], [2.208, 4.24, 6.051], [2.217, 2.969, 10.454], [5.637, 8.266, 7.871], [4.37, 5.955, 1.468]]}}, "structure_relaxed_by_dft": {"cubic_cell_side_angstrom": 10.749, "positions_angstrom": {"Hf": [[4.046, 8.995, 1.157], [6.989, 5.014, 7.562], [0.671, 9.753, 1.746], [10.24, 2.422, 8.237], [9.833, 7.542, 3.363], [0.721, 7.661, 6.616], [6.458, 1.547, 2.225], [2.045, 6.483, 3.645], [8.301, 7.865, 6.263], [5.999, 10.206, 4.905]], "N": [[10.002, 8.599, 5.252], [9.177, 3.817, 4.212], [1.239, 1.679, 8.994], [7.141, 9.562, 6.547], [0.933, 5.81, 5.342], [4.071, 2.177, 9.379], [6.839, 6.811, 8.783], [6.403, 2.102, 0.256], [1.139, 9.745, 7.117], [3.723, 0.164, 7.419]], "O": [[5.815, 7.717, 1.056], [0.957, 7.312, 8.65], [8.592, 3.68, 7.029], [3.839, 4.805, 10.453], [6.093, 5.07, 0.831], [2.667, 10.067, 2.087], [5.746, 5.558, 3.366], [6.459, 8.373, 3.845], [8.537, 4.591, 1.258], [6.445, 6.756, 6.266], [9.931, 3.732, 9.624], [4.746, 8.745, 5.851], [8.151, 6.985, 2.186], [1.501, 2.802, 3.88], [8.26, 8.618, 0.023], [3.817, 7.547, 8.246], [7.441, 4.336, 9.52], [4.582, 2.279, 2.981], [9.195, 1.055, 6.909], [8.501, 1.798, 1.876], [9.57, 6.431, 10.381], [5.64, 10.378, 1.232], [2.705, 2.007, 1.154], [1.464, 0.152, 4.684], [0.598, 0.811, 2.339], [3.844, 7.553, 2.972], [1.017, 8.13, 2.912], [6.212, 1.424, 5.586], [3.213, 7.319, 0.341], [1.438, 4.95, 10.388], [10.706, 3.093, 1.16], [2.924, 5.106, 2.473], [3.745, 2.887, 5.724], [8.981, 1.215, 9.485], [3.584, 10.027, 10.231], [0.58, 9.501, 10.503], [8.628, 6.363, 4.643], [6.269, 9.698, 9.175], [9.46, 9.248, 2.357], [9.418, 1.161, 4.439], [4.1, 0.028, 4.312], [6.411, 1.349, 8.309], [2.582, 4.824, 7.849], [6.544, 4.128, 5.645], [2.315, 7.921, 5.356], [9.218, 8.98, 7.977], [7.105, 10.684, 3.269], [5.347, 4.039, 7.956], [3.688, 5.465, 4.978], [9.543, 6.488, 7.126], [0.401, 3.392, 6.606], [0.116, 5.882, 2.601], [6.857, 3.14, 3.414]], "Zr": [[9.981, 8.25, 9.655], [5.024, 3.76, 4.331], [7.866, 10.651, 8.196], [10.588, 5.028, 0.747], [2.136, 10.631, 8.774], [5.255, 0.572, 10.018], [2.906, 9.873, 5.764], [9.89, 4.915, 5.806], [7.482, 6.395, 10.706], [8.537, 2.719, 0.083], [7.332, 8.977, 1.918], [10.372, 2.429, 3.064], [8.027, 2.421, 5.401], [10.487, 10.587, 5.655], [7.798, 5.028, 3.112], [5.042, 7.093, 4.673], [2.657, 6.279, 9.278], [4.738, 1.961, 7.295], [5.509, 3.726, 10.004], [2.667, 1.291, 3.082], [2.196, 4.224, 6.058], [2.3, 2.97, 10.302], [5.625, 8.231, 7.883], [4.388, 5.964, 1.469]]}}, "run_times": ["melt and quench on the learned potential PET-MAD-S 1.6 (with VASP's single points, to correct its pressure), 6 runs (97 to 100 atoms): 6,239 to 11,391 s each on 4 vCPUs (AMD EPYC).", "r²SCAN+rVV10 relaxation in VASP, 6 runs (97 to 100 atoms): 355 to 1,494 s each on 16 vCPUs (AMD EPYC).", "r²SCAN response to a field in VASP, 4 runs (97 to 100 atoms): 1,178 to 2,354 s each on 16 vCPUs (AMD EPYC, Intel Xeon).", "r²SCAN+rVV10 force constants in VASP, 4 runs (97 to 100 atoms): 431 to 1,132 s each on 16 vCPUs (AMD EPYC, Intel Xeon).", "r²SCAN+rVV10 elastic constants in VASP, 6 runs (97 to 100 atoms): 771 to 1,853 s each on 16 vCPUs (AMD EPYC, Intel Xeon).", "HSE06 levels in VASP, 4 runs (97 to 100 atoms): 257 to 354 s each on 16 vCPUs (AMD EPYC).", "r²SCAN optical spectrum in VASP, 4 runs (97 to 100 atoms): 678 to 992 s each on 16 vCPUs (AMD EPYC, Intel Xeon)."]}